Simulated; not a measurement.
{"formula": "YCo2Al", "space_group": "Pmma", "property": "relaxed structure and formation energy", "method": {"name": "r²SCAN", "program": "dft", "known_error": "On magnetic metals in our tests, it missed measured formation enthalpies by 0.08 eV per atom and volumes by 2% on average. Its competing phases and elements may have used any of our builds. Put on one zero, their energies agreed within 0.13 meV per atom in nine of ten, but about one magnetic run in fifty ended in another state."}, "notes": ["A learned potential took the relaxation's first steps, and DFT finished it. No distortion of lower symmetry was looked for, except any that an order of spins or orbitals brings, so the crystal may be unstable against one.", "The hull is built from a list of measured and predicted phases of these elements, in the same method. Most of those were relaxed by a learned potential and then loosely by DFT, which in a few left the potential's cell as it was.", "In our tests the cohesive energies of 22 transition metals missed by 0.4 eV per atom on average, and a compound carries its elements' errors in proportion.", "The states at the Fermi level are averaged over about 0.1 eV.", "A label such as Co1 counts that element's sites, in the structure's order.", "The formation energy is relative to hcp Y (ferromagnetic in r²SCAN, unlike the real metal; the moments lower that metal by about 40 meV per Y atom), ferromagnetic fcc Co (lower in r²SCAN than its usual form) and fcc Al.", "r²SCAN puts the magnetic metals Cr, Fe and Co too low in energy beside many of their compounds, so one that has been made can seem unstable, most of all where that element is among its competing phases. In our tests, the formation energies of CoSb, Co₂P, Zr₂Co, HfCo₂, FeGe, FeSi and Cr₃Si lay about 0.1 to 0.2 eV per atom above measured ones, but those of Pt's alloys with Cr or Fe (CrPt₃, FePt, FePt₃ and Fe₃Pt) lay about as far below.", "r²SCAN can give a metal moments that are too large, or that the real one lacks, and can choose the wrong order."], "caution": "Some of these results are doubtful; see the notes after them.", "structure": {"cell": {"a": 4.895, "b": 3.965, "c": 6.904}, "sites": [["Y", "2e", 0.25, 0, 0.3111], ["Co", "2b", 0, 0.5, 0], ["Co", "2e", 0.25, 0, 0.9019], ["Al", "2f", 0.25, 0.5, 0.6665]], "relaxed_in": "r²SCAN", "before_relaxation": {"source": "a calculated one from the Alexandria database", "space_group": "Pmma", "cell": {"a": 4.94, "b": 3.989, "c": 6.694}, "sites": [["Y", "2e", 0.25, 0, 0.3016], ["Co", "2b", 0, 0.5, 0], ["Co", "2e", 0.25, 0, 0.8866], ["Al", "2f", 0.25, 0.5, 0.6668]]}}, "values": {"formation_energy_eV_per_atom": -0.297, "energy_above_hull_meV_per_atom": 32, "cohesive_energy_eV_per_atom": 4.59, "band_gap_eV": 0.0, "states_at_fermi_level_per_eV_per_atom": 0.64, "unenhanced_sommerfeld_coefficient_mJ_per_K2_per_mol_of_atoms": 1.51, "density_g_per_cm3": 5.79, "volume_Å3_per_atom": 16.75, "magnetic_order": "ferromagnetic", "kind_of_order_is_decided_in_this_method": false, "net_moment_μB_per_formula_unit": 3.25, "dimensions_of_bonding": 3, "is_polar": false, "nearest_neighbours_Å": {"Co–Co": 2.43, "Co–Al": 2.56, "Y–Co": 2.82}, "neighbours": {"Y": "7 Co (1 at 2.82, 2 at 2.86 and 4 at 3.17 Å), 6 Al at 3.15 Å and 2 Y at 3.58 Å", "Co1": "6 Co (4 at 2.43 and 2 at 2.45 Å), 2 Al at 2.61 Å and 4 Y at 3.17 Å [icosahedron]", "Co2": "6 Co (4 at 2.43 and 2 at 2.80 Å), 2 Al at 2.56 Å and 3 Y (1 at 2.82 and 2 at 2.86 Å)", "Al": "4 Co (2 at 2.56 and 2 at 2.61 Å) and 6 Y at 3.15 Å"}, "shortest_distances_of_other_pairs_Å": {"Al–Al": 3.36}, "lowest_mixture_of_other_formulas": [{"formula": "Y7Co6Al7", "space_group": "P4/mbm", "share_of_atoms": 0.424, "formation_energy_eV_per_atom": -0.397, "structure_is_by_analogy": true}, {"formula": "Y3Co8", "space_group": "Im-3m", "share_of_atoms": 0.373, "formation_energy_eV_per_atom": -0.14, "structure_is_by_analogy": true}, {"formula": "CoAl", "space_group": "Pm-3m", "share_of_atoms": 0.203, "formation_energy_eV_per_atom": -0.537, "structure_is_from": "the Materials Project"}], "energy_above_that_mixture_meV_per_atom": 32}, "notes_on_the_results": {"notes": ["Learned potentials relaxed some other structures of this formula and put them higher, and DFT didn't calculate them. The nearest is in space group Fm-3m, and is estimated to lie about 150 meV per atom higher.", "The relaxed crystal is itself among the listed phases, one built by analogy.", "The magnetic order is undecided, since the lowest states are too close to rank with confidence."]}, "run_times": {"relaxation_and_ground_state": ["The learned potential PET-OMat, first guess at the structure, which DFT may not use (8 atoms): 8 s on 4 vCPUs (AMD EPYC).", "r²SCAN single point, 8 runs (8 atoms): from 10 s (336 k-points, light settings) to 39 s (336 k-points, spin-polarised, light settings) on 4 vCPUs (AMD EPYC), summing to 2.5 min.", "r²SCAN single point, 21 runs (spin-polarised): from 12 s (8 atoms, 336 k-points, light settings) to 37 s (16 atoms, 189 k-points, light settings) on 16 vCPUs (AMD EPYC), summing to 7.5 min.", "r²SCAN relaxation, 5 runs (spin-polarised): from 19 s (8 atoms, 280 k-points, 7 steps) to 37 s (16 atoms, 144 k-points, 7 steps) on 16 vCPUs (AMD EPYC), summing to 2.4 min.", "r²SCAN single point (8 atoms, 336 k-points, spin-polarised, light settings): 51 s on 4 vCPUs (AMD EPYC).", "r²SCAN single point with band energies (8 atoms, 660 k-points, bands at 290 k-points, spin-polarised): 22 s on 16 vCPUs (AMD EPYC).", "Together these used 2.9 vCPU-hours."]}}